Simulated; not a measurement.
{"formula": "Ti5O9", "space_group": "P1", "property": "orbital make-up of the electronic states", "method": {"name": "r²SCAN+U (U = 1.4 eV on Ti), with Löwdin's projections of the states", "program": "our DFT code", "known_error": "In our tests on eleven compounds of Cr to Ni, VASP's U, which acts on other orbitals than our DFT code's, gave the d states 1 to 9 points more of the valence edge, in one made the lowest empty state another band's, and moved the d states' centre up by up to 0.4 eV and the anion's p down by up to 0.6 in the five where those were compared, while another choice of orbitals often changes a share by 10 to 60% of itself."}, "notes": ["Our DFT code projects the states on free atoms' orbitals, made orthogonal by Löwdin's method, and our own script averages over energy, so counts and shares are approximate.", "A shell's centre is the mean energy of the middle 80% of its filled states, over all its element's atoms, and its marks are the means around their 10% and 90% points. Its count includes its share of the bonds, so a formally empty shell has one too.", "What a shell has below the lowest energy that is counted, as in the 2s bands of N, O and F, is left out, so its count can be short.", "Energies are from the valence-band top, and states are counted down to −12 eV. A shell may have gaps between its marks, so its centre is a mean and needn't be a level. Weight in a distant band can pull a mark far out, and the centre too.", "The U lowers the filled states of the shell that it acts on and raises the empty ones, so these figures depend on its size.", "The shares of the highest filled and the lowest empty state are means over any states that are degenerate with them. Those within 0.3 eV can differ, since a flatter band nearby can outweigh that state.", "The rest of the states lies in shells that aren't named, such as most elements' outer s, or in no orbital, as between the atoms. Most metals' empty p shells aren't projected on, so their neighbours' counts and shares take in part of that weight.", "The remaining notes are on the crystal's structure and ground state.", "A real form can lie above another if it is made at high pressure or temperature. DFT can also misrank two forms, as r²SCAN puts rutile above anatase, and hcp Co above bcc.", "r²SCAN+U can choose the wrong magnetic order, or give one to a crystal that really has none.", "A U can give moments to a compound with one d electron that really has none, as it does the metal SrVO₃, and VO₂, whose ions really pair."], "caution": "The crystal's structure or ground state is in some doubt; see the notes after the results.", "values": {"filled_shells": {"Ti 3d": {"electrons_per_atom": 2.0, "centre_eV": -5.12, "lower_mark_eV": -7.1, "upper_mark_eV": -0.3}, "O 2p": {"electrons_per_atom": 4.9, "centre_eV": -5.2, "lower_mark_eV": -7.0, "upper_mark_eV": -3.5}}, "shares_within_0.3_eV_of_the_valence_band_top_percent": {"Ti 3d": 86, "O 2p": 12, "the rest": 2}, "shares_within_0.3_eV_of_the_conduction_band_bottom_percent": {"Ti 3d": 91, "O 2p": 7, "the rest": 2}, "shares_of_the_highest_filled_state_percent": {"Ti 3d": 84, "O 2p": 14, "the rest": 2}, "shares_of_the_lowest_empty_state_percent": {"Ti 3d": 93, "O 2p": 4, "the rest": 3}, "other_spins_edge_below_the_valence_band_top_eV": 2.78, "other_spins_edge_above_the_conduction_band_bottom_eV": 0.14, "top_and_bottom_have_opposite_spins": false}, "structure": {"cell": {"a": 5.627, "b": 7.11, "c": 8.55, "alpha": 69.9, "beta": 74.65, "gamma": 71.39}, "sites": [["Ti", "1a", 0, 0, 0], ["Ti", "1a", 0.0164, 0.4991, 0.0012], ["Ti", "1a", 0.0895, 0.4674, 0.626], ["Ti", "1a", 0.0865, 0.9707, 0.6312], ["Ti", "1a", 0.3768, 0.1688, 0.2169], ["Ti", "1a", 0.3859, 0.6708, 0.2201], ["Ti", "1a", 0.4479, 0.1468, 0.8485], ["Ti", "1a", 0.4659, 0.6421, 0.8515], ["Ti", "1a", 0.731, 0.3192, 0.4185], ["Ti", "1a", 0.7306, 0.8216, 0.4279], ["O", "1a", 0.014, 0.31, 0.2325], ["O", "1a", 0.111, 0.6671, 0.4088], ["O", "1a", 0.1454, 0.6933, 0.0625], ["O", "1a", 0.1468, 0.6736, 0.7442], ["O", "1a", 0.3174, 0.9668, 0.1046], ["O", "1a", 0.3182, 0.9485, 0.79], ["O", "1a", 0.3537, 0.9715, 0.4517], ["O", "1a", 0.421, 0.3573, 0.9633], ["O", "1a", 0.4428, 0.3362, 0.6179], ["O", "1a", 0.482, 0.3661, 0.2887], ["O", "1a", 0.6436, 0.6262, 0.3433], ["O", "1a", 0.6473, 0.6306, 0.0061], ["O", "1a", 0.7201, 0.6275, 0.6697], ["O", "1a", 0.7516, 0.0158, 0.1843], ["O", "1a", 0.816, 0.0149, 0.8467], ["O", "1a", 0.8204, 0.0201, 0.509], ["O", "1a", 0.9863, 0.2836, 0.5643], ["O", "1a", 1.0444, 0.2927, 0.8801]], "relaxed_in": "r²SCAN+U (U = 1.4 eV on Ti)", "starting_structure": "a measured one from the Crystallography Open Database"}, "ground_state": {"method": "r²SCAN+U", "program": "our DFT code", "energy_above_hull_meV_per_atom": 9, "magnetic_order": "ferromagnetic", "kind_of_order_is_decided_in_this_method": false}, "notes_on_the_results": {"notes": ["The remaining notes are on the crystal's structure and ground state.", "Started from a learned potential's guess instead, DFT relaxes the crystal into another form, with space group P1 and 10.71 Å³ per atom, which is 9 meV per atom lower.", "The crystal lies 9 meV per atom above another structure of this formula, in space group P-1.", "The magnetic order is undecided, since the lowest states are too close to rank with confidence.", "The magnetic order is in doubt, since the runs that ranked the orders may have filled the orbitals differently.", "The electrons with a U may settle in several states, and this is the lowest that a search found in this cell."]}, "run_times": {"this_property": ["Our DFT code, r²SCAN+U single point with density of states (28 atoms, 120 k-points, 693-point k-mesh for the density of states, spin-polarised): 5.2 min on 16 vCPUs (AMD EPYC)."]}}